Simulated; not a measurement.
{"series": "Ions by the loss of F from SiF₃₋ₙ(OH)ₙ, in the gas", "what_changes": "the number of F ligands that OH replaces, n", "about": "These values are gathered from the members' own records, and the series may have further members that aren't given here. A pair of members is compared in the methods that have both. The methods disagree on it if two put it in opposite orders, each by more than any stated margin, and it's otherwise too close to tell if one is within that margin. Signs are counted likewise. A percentage is null where the mean size is within the margin. Agreement between methods doesn't show that they're right.", "quantities": [{"quantity": "the threshold at 0 K of dissociative attachment, with the electron on what is lost, in eV", "methods_and_checks": ["A threshold is the least energy that an electron has to bring for the parts at rest, with no barrier or resonance calculated, and a negative one means that the step gives out energy. Single points in PySCF, in a triple-zeta basis with diffuse functions (quadruple zeta for CCSD(T)), on ωB97X-D3(BJ) structures, with a shared spin–orbit shift and, unless the value is vertical, zero-point energy. A member may never have been made. Each ion has the lowest form that any start reached. Other isomers weren't searched for, and may lie lower. Thresholds of attachment aren't checked against measurements."], "members": [{"member": "e⁻ + SiF3 → SiF2 + F⁻", "ωB97M-V": 0.94, "PBE0-D3(BJ)": 1.29, "r²SCAN-D4": 1.5, "B2GP-PLYP-D3(BJ)": 1.16, "CCSD(T)": 1.16}, {"member": "e⁻ + SiF2(OH) → SiF(OH) + F⁻", "ωB97M-V": 0.97, "PBE0-D3(BJ)": 1.3, "r²SCAN-D4": 1.51, "B2GP-PLYP-D3(BJ)": 1.17, "CCSD(T)": 1.17}, {"member": "e⁻ + SiF(OH)2 → Si(OH)2 + F⁻", "ωB97M-V": 1.03, "PBE0-D3(BJ)": 1.34, "r²SCAN-D4": 1.53, "B2GP-PLYP-D3(BJ)": 1.21, "CCSD(T)": 1.2}], "agreement": {"margin": 0.05, "all methods": {"on_each_member's_sign": {"agree": 3, "disagree": 0}, "on_each_pair's_order": {"agree": 0, "disagree": 0, "too_close_to_tell": 3}}, "PBE0-D3(BJ) against ωB97M-V": {"on_each_member's_sign": {"agree": 3, "disagree": 0}, "on_each_pair's_order": {"agree": 0, "disagree": 0, "too_close_to_tell": 3}, "mean_difference": 0.33, "mean_absolute_difference_as_percent_of_the_mean_size": 33.7, "mean_absolute_difference_in_changes_between_members_as_percent_of_their_mean_size": 44.4}, "r²SCAN-D4 against ωB97M-V": {"on_each_member's_sign": {"agree": 3, "disagree": 0}, "on_each_pair's_order": {"agree": 0, "disagree": 0, "too_close_to_tell": 3}, "mean_difference": 0.533, "mean_absolute_difference_as_percent_of_the_mean_size": 54.4, "mean_absolute_difference_in_changes_between_members_as_percent_of_their_mean_size": 66.7}, "B2GP-PLYP-D3(BJ) against ωB97M-V": {"on_each_member's_sign": {"agree": 3, "disagree": 0}, "on_each_pair's_order": {"agree": 0, "disagree": 0, "too_close_to_tell": 3}, "mean_difference": 0.2, "mean_absolute_difference_as_percent_of_the_mean_size": 20.4, "mean_absolute_difference_in_changes_between_members_as_percent_of_their_mean_size": 44.4}, "CCSD(T) against ωB97M-V": {"on_each_member's_sign": {"agree": 3, "disagree": 0}, "on_each_pair's_order": {"agree": 0, "disagree": 0, "too_close_to_tell": 3}, "mean_difference": 0.197, "mean_absolute_difference_as_percent_of_the_mean_size": 20.1, "mean_absolute_difference_in_changes_between_members_as_percent_of_their_mean_size": 55.6}}}, {"quantity": "the threshold at 0 K of dissociative ionisation, in eV", "methods_and_checks": ["A threshold is the least energy that an electron has to bring for the parts at rest, with no barrier or resonance calculated, and a negative one means that the step gives out energy. Single points in PySCF, in a triple-zeta basis with diffuse functions (quadruple zeta for CCSD(T)), on ωB97X-D3(BJ) structures, with a shared spin–orbit shift and, unless the value is vertical, zero-point energy. A member may never have been made. Each ion has the lowest form that any start reached. Other isomers weren't searched for, and may lie lower. The check that follows covers only the members that are marked as within it. On 16 measured thresholds of dissociative ionisation (of halomethanes, three hydrides and three carbonyls), ωB97M-V is off by a mean of 0.25 eV (2.1%), which passes the limit of 3% that was set beforehand, as do its trends."], "members": [{"member": "e⁻ + SiF3 → SiF2⁺ + F + 2 e⁻", "ωB97M-V": 15.06, "PBE0-D3(BJ)": 15.12, "r²SCAN-D4": 15.23, "B2GP-PLYP-D3(BJ)": 15.15, "CCSD(T)": 15.27}, {"member": "e⁻ + SiF2(OH) → SiF(OH)⁺ + F + 2 e⁻", "ωB97M-V": 14.22, "PBE0-D3(BJ)": 14.26, "r²SCAN-D4": 14.36, "B2GP-PLYP-D3(BJ)": 14.29, "CCSD(T)": 14.42}, {"member": "e⁻ + SiF(OH)2 → Si(OH)2⁺ + F + 2 e⁻", "ωB97M-V": 13.49, "PBE0-D3(BJ)": 13.51, "r²SCAN-D4": 13.61, "B2GP-PLYP-D3(BJ)": 13.55, "CCSD(T)": 13.68}], "agreement": {"margin": 0.05, "all methods": {"on_each_member's_sign": {"agree": 3, "disagree": 0}, "on_each_pair's_order": {"agree": 3, "disagree": 0}}, "PBE0-D3(BJ) against ωB97M-V": {"on_each_member's_sign": {"agree": 3, "disagree": 0}, "on_each_pair's_order": {"agree": 3, "disagree": 0}, "mean_difference": 0.04, "mean_absolute_difference_as_percent_of_the_mean_size": 0.3, "mean_absolute_difference_in_changes_between_members_as_percent_of_their_mean_size": 2.5}, "r²SCAN-D4 against ωB97M-V": {"on_each_member's_sign": {"agree": 3, "disagree": 0}, "on_each_pair's_order": {"agree": 3, "disagree": 0}, "mean_difference": 0.143, "mean_absolute_difference_as_percent_of_the_mean_size": 1.0, "mean_absolute_difference_in_changes_between_members_as_percent_of_their_mean_size": 3.2}, "B2GP-PLYP-D3(BJ) against ωB97M-V": {"on_each_member's_sign": {"agree": 3, "disagree": 0}, "on_each_pair's_order": {"agree": 3, "disagree": 0}, "mean_difference": 0.0733, "mean_absolute_difference_as_percent_of_the_mean_size": 0.5, "mean_absolute_difference_in_changes_between_members_as_percent_of_their_mean_size": 1.9}, "CCSD(T) against ωB97M-V": {"on_each_member's_sign": {"agree": 3, "disagree": 0}, "on_each_pair's_order": {"agree": 3, "disagree": 0}, "mean_difference": 0.2, "mean_absolute_difference_as_percent_of_the_mean_size": 1.4, "mean_absolute_difference_in_changes_between_members_as_percent_of_their_mean_size": 1.3}}}, {"quantity": "the threshold at 0 K of dissociative attachment, with the electron on what remains, in eV", "methods_and_checks": ["A threshold is the least energy that an electron has to bring for the parts at rest, with no barrier or resonance calculated, and a negative one means that the step gives out energy. Single points in PySCF, in a triple-zeta basis with diffuse functions (quadruple zeta for CCSD(T)), on ωB97X-D3(BJ) structures, with a shared spin–orbit shift and, unless the value is vertical, zero-point energy. A member may never have been made. Each ion has the lowest form that any start reached. Other isomers weren't searched for, and may lie lower. Thresholds of attachment aren't checked against measurements."], "members": [{"member": "e⁻ + SiF3 → SiF2⁻ + F", "ωB97M-V": 4.07, "PBE0-D3(BJ)": 4.05, "r²SCAN-D4": 4.29, "B2GP-PLYP-D3(BJ)": 4.24, "CCSD(T)": 4.25}, {"member": "e⁻ + SiF2(OH) → SiF(OH)⁻ + F", "ωB97M-V": 4.46, "PBE0-D3(BJ)": 4.44, "r²SCAN-D4": 4.66, "B2GP-PLYP-D3(BJ)": 4.62, "CCSD(T)": 4.6}], "agreement": {"margin": 0.05, "all methods": {"on_each_member's_sign": {"agree": 2, "disagree": 0}, "on_each_pair's_order": {"agree": 1, "disagree": 0}}, "PBE0-D3(BJ) against ωB97M-V": {"on_each_member's_sign": {"agree": 2, "disagree": 0}, "on_each_pair's_order": {"agree": 1, "disagree": 0}, "mean_difference": -0.02, "mean_absolute_difference_as_percent_of_the_mean_size": 0.5, "mean_absolute_difference_in_changes_between_members_as_percent_of_their_mean_size": 0.0}, "r²SCAN-D4 against ωB97M-V": {"on_each_member's_sign": {"agree": 2, "disagree": 0}, "on_each_pair's_order": {"agree": 1, "disagree": 0}, "mean_difference": 0.21, "mean_absolute_difference_as_percent_of_the_mean_size": 4.9, "mean_absolute_difference_in_changes_between_members_as_percent_of_their_mean_size": 5.1}, "B2GP-PLYP-D3(BJ) against ωB97M-V": {"on_each_member's_sign": {"agree": 2, "disagree": 0}, "on_each_pair's_order": {"agree": 1, "disagree": 0}, "mean_difference": 0.165, "mean_absolute_difference_as_percent_of_the_mean_size": 3.9, "mean_absolute_difference_in_changes_between_members_as_percent_of_their_mean_size": 2.6}, "CCSD(T) against ωB97M-V": {"on_each_member's_sign": {"agree": 2, "disagree": 0}, "on_each_pair's_order": {"agree": 1, "disagree": 0}, "mean_difference": 0.16, "mean_absolute_difference_as_percent_of_the_mean_size": 3.8, "mean_absolute_difference_in_changes_between_members_as_percent_of_their_mean_size": 10.3}}}]}